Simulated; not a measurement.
{"formula": "RbF2", "space_group": "I4/mmm", "property": "refractive index and optical absorption", "method": {"name": "r²SCAN by independent particles, moved to HSE06's gap, without excitons, local fields, phonons or spin–orbit coupling", "program": "dft", "known_error": "We have no test on magnets, and in our tests on 54 other crystals with direct gaps over 1.2 eV, it missed the refractive index measured below the gap by 3% on average."}, "notes": ["In a magnet one shift for all transitions is crude, and those within an ion's own shell, which colour many such crystals, are missing.", "The onsets share the error of HSE06's gap. We have no test on such magnets, and in our tests on 44 magnetic insulators of 3d metals HSE06 missed the measured gap by 0.7 eV on average.", "The remaining notes are on the crystal's structure and ground state.", "Where the moments lie on non-metals, the gap in r²SCAN can be far narrower than a hybrid functional's.", "r²SCAN can choose the wrong magnetic order, or give one to a crystal that really has none."], "caution": "Some of these results are doubtful; see the notes after them.", "structure": {"cell": {"a": 3.888, "c": 7.641}, "sites": [["Rb", "2a", 0, 0, 0], ["F", "4e", 0, 0, 0.3724]], "relaxed_in": "r²SCAN", "starting_structure": "a calculated one from the Alexandria database"}, "values": {"refractive_index_at_long_wavelengths": 1.49, "electronic_permittivity": 2.24, "refractive_index_at_589_nm": 1.51, "refractive_index_at_589_nm_by_polarisation": {"across c": 1.37, "along c": 1.79}, "birefringence_at_long_wavelengths": 0.358, "birefringence_at_589_nm": 0.413, "abbe_number": 28, "onset_of_direct_absorption_at_1_per_μm_eV": 4.42, "onset_above_band_gap_eV": 0.02, "onset_of_direct_absorption_at_10_per_μm_eV": 4.89, "direct_absorption_at_589_nm_per_μm": 0, "efficiency_of_an_ideal_solar_cell_0.5_μm_thick_by_direct_absorption_percent": 0.0}, "ground_state": {"method": "r²SCAN", "program": "dft", "energy_above_hull_meV_per_atom": 0, "magnetic_order": "antiferromagnetic", "kind_of_order_is_decided_in_this_method": false}, "notes_on_the_results": {"notes": ["Every transition is moved up by 1.96 eV, which makes the least direct gap 4.41 eV, as in HSE06. That is also its band gap, to within 0.02 eV.", "The transition across r²SCAN's least direct gap is weak: its Kane energy 2|p|²/m is 0.02 eV, as a mean over polarisations (0.02 across c and 0.01 along c). That is summed over the 2 transitions within about 0.03 eV of the lowest. The first transition at that point whose mean Kane energy is 1 eV or more lies 1.13 eV higher.", "Some polarisation reaches 1 per μm at 4.41 eV, and at 4.90 eV all of them do, a spread of 0.49 eV. By axis, it is first reached at 4.41 eV across c and 4.44 eV along c. In between, the strongest absorption falls back to 0.67 per μm, at 4.66 eV.", "Up to 11 eV, the mean ε₂, smoothed by 0.1 eV, has peaks of 0.87 at 4.9 eV and 7.3 at 5.7 eV.", "The mean indices, the absorption, its onsets and the efficiency are from n and k averaged over the three principal polarisations, whose permittivities are the eigenvalues of the complex tensor. The electronic permittivity is the mean of those eigenvalues in the static limit, and so needn't be the mean index squared.", "At photon energies where a polarisation has a negative ε₁ and an ε₂ under 0.05, it reflects light and hardly absorbs it, so its k counts as zero in the absorption, the onsets and the efficiency.", "The order of its spins splits polarisations that the given structure makes alike, so the spread of the onsets is unsure, and the birefringence may owe something to that order.", "The remaining notes are on the crystal's structure and ground state.", "The magnetic order is undecided, since the lowest states are too close to rank with confidence.", "The gap depends on the order: in r²SCAN and on the same k-points, another state, with a net moment of 1.0 μB per formula unit, has a gap that is 0.14 eV narrower."]}, "run_times": {"this_property": ["HSE06 single point with band energies (6 atoms, 64 k-points, bands at 3 k-points, spin-polarised): 13 s on 16 vCPUs (Intel Xeon).", "r²SCAN single point with independent-particle optics (6 atoms, 500 k-points, 47 bands, k·p interpolation between the k-points, spin-polarised): 19 s on 16 vCPUs (AMD EPYC).", "r²SCAN single point with independent-particle optics (6 atoms, 500 k-points, 1 k-point for the optics, 11 empty bands, spin-polarised): 8 s on 16 vCPUs (AMD EPYC).", "Together these used 11 vCPU-minutes."]}}